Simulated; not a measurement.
{"formula": "Y2ZnSe4", "space_group": "Fd-3m", "property": "point defect", "of": {"defect": "Zr on Y's site"}, "method": {"name": "DD-RSH-CAM supercell at one k-point, with the atoms held where r²SCAN+rVV10 left them after a search in PBEsol, and corrected for its size", "program": "VASP 6.6.1, with our DFT code for the band gap and the permittivities, and pydefect 0.10.1 for the correction", "known_error": "Seventeen donors' levels were 0.19 eV from measured ones on average, but the six deeper than 0.1 eV were 0.4 off and the worst 1.7."}, "notes": ["Charges from +1 to −1 were calculated, in a supercell of 56 atoms whose images lie 11.4 Å apart. There, at one mean-value k-point, away from Γ, VASP relaxed nine defect structures with PBEsol, and then, with r²SCAN+rVV10, the best at each charge that the defect held. A relaxation stops, often at its first step in the second functional, once it is predicted to gain under 4 meV more in the first or 8 meV in the second, and that gain is counted. One that runs out of steps may have up to 50 meV left. The size correction (after Kumagai and Oba) uses a static permittivity of 14.6.", "Only the nearest neighbours are listed, so longer bonds may be left out.", "A shallow level's depth isn't the hybrid's own, since the model takes its mass and permittivity from the study in r²SCAN.", "The remaining notes are on the crystal's structure and ground state.", "A real form can lie above another if it is made at high pressure or temperature. DFT can also misrank two forms, as r²SCAN puts rutile above anatase, and hcp Co above bcc."], "caution": "Some of these results are doubtful; see the notes after them.", "values": {"host_band_gap_eV": 1.43, "stable_charges": [1, 0], "transition_levels": [{"charges": "+1/0", "above_valence_band_eV": 1.42, "below_conduction_band_eV": 0.01, "kind": "shallow donor"}]}, "structure": {"origin_choice": 2, "cell": {"a": 11.412}, "sites": [["Y", "16c", 0, 0, 0], ["Zn", "8b", 0.375, 0.375, 0.375], ["Se", "32e", 0.2492, 0.2492, 0.2492]], "relaxed_in": "r²SCAN+rVV10", "starting_structure": "a calculated one from the Materials Project"}, "ground_state": {"method": "r²SCAN+rVV10", "program": "our DFT code", "energy_above_hull_meV_per_atom": 47, "magnetic_order": "none"}, "notes_on_the_results": {"notes": ["VASP then ran DD-RSH-CAM on two of the defect's structures and on the perfect cell, with the atoms held. Those are the states that were stable in r²SCAN or might become so, with any other spin that lay lowest in PBEsol but that neither of the two could hold, and the hybrid hasn't tested any other charge. The valence-band top is the perfect cell's highest level, moved by r²SCAN's step from its k-point to the true top, and the gap of 1.4 eV is DD-RSH-CAM's by our DFT code. DD-RSH-CAM's share of exact exchange falls from 100% at short range to 15% at long range, which is the inverse of the crystal's electronic permittivity, and is half way between at 0.4 Å.", "As the Fermi level rises through the gap, the defect's charge goes from +1 to 0. (+1/0) is shallow: no deeper state of its electron was found, and a hydrogen-like model with a calculated band mass of 0.22 free-electron masses binds it by roughly 0.014 eV. No negative state was found to be stable in the gap.", "Counting from the valence-band top, the study from r²SCAN+rVV10's energies, in HSE06's gap of 1.1 eV, has (+1/0) shallow, about 0.014 eV from the conduction-band bottom by a hydrogen-like model.", "At a charge of +1, it has 6 Se at 2.71 Å, where Y had 6 Se at 2.84 Å.", "Where Zr has a partly filled d or f shell, its levels are less sure, since its structures and spins come from semilocal functionals, and a hybrid too can misplace such a shell. At a charge of −1 the extra electrons spread widely from each of the search's usual starting structures that settled in PBEsol, whose conduction band lies too low. So three distorted starting structures were relaxed again at a k-point where that band lies 0.90 eV higher. None gave a settled structure with those electrons localised in the gap. A DX centre isn't ruled out.", "The remaining notes are on the crystal's structure and ground state.", "Another structure of this formula, one built by analogy with a form of Y₂ZnS₄, in space group Pnma, lies 24 meV per atom below the crystal.", "At its size, the gap in r²SCAN+rVV10 is typically 20 to 40% too narrow, by our tests, and can be under half the real one."]}, "run_times": {"this_property": ["Our DFT code, r²SCAN DFPT permittivity and Born charges with their ground state (14 atoms, 5×5×5 k-mesh, 7×7×7 k-mesh for the density and further k-points of its own for the field's response): 88 s on 16 vCPUs (AMD EPYC).", "Our DFT code, RPA@r²SCAN dielectric matrix at one q-point with its ground state (14 atoms, 1 k-point, 1,550 empty bands, 150 eV screening cutoff): 30 s on 16 vCPUs (Intel Xeon).", "Our DFT code, DD-RSH-CAM single point (14 atoms, 4×4×4 k-mesh): 82 s on 16 vCPUs (Intel Xeon).", "Our DFT code, r²SCAN single point, 2 runs (14 atoms): 7 s (3×3×3 k-mesh) and 12 s (5×5×5 k-mesh) on 4 vCPUs (AMD EPYC).", "Our DFT code, r²SCAN single point with band energies, 2 runs (14 atoms, 4×4×4 k-mesh): 11 s (bands at 2 k-points) and 21 s (bands at 32 k-points) on 4 vCPUs (AMD EPYC).", "Our DFT code, HSE06 single point (14 atoms, 4×4×4 k-mesh): 40 s on 16 vCPUs (Intel Xeon).", "Our DFT code, r²SCAN single point with band energies (14 atoms, 4×4×4 k-mesh, bands at 4 k-points): 13 s on 4 vCPUs (Intel Xeon).", "Our DFT code, r²SCAN DFPT Γ-point phonons, permittivity and Born charges with their ground state (14 atoms, 5×5×5 k-mesh, 7×7×7 k-mesh for the density and further k-points of its own for the field's response): 74 s on 16 vCPUs (AMD EPYC).", "pydefect, finite-size charge corrections, 9 runs: 2 to 3 s each on 4 vCPUs (Intel Xeon), summing to 21 s.", "Its runs, timed or not, include those on the perfect crystal, and the semilocal search for the defect's structures."]}}